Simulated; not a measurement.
{"formula": "Sc2O2S", "space_group": "Fddd", "property": "relaxed structure and formation energy", "method": {"name": "r²SCAN", "program": "dft", "known_error": "On oxides and halides in our tests, it missed measured formation enthalpies by 0.07 eV per atom and volumes by 1% on average. Its competing phases and elements may have used any of our builds. Put on one zero, their energies agreed within 0.13 meV per atom in nine of ten, but about one magnetic run in fifty ended in another state."}, "notes": ["A learned potential took the relaxation's first steps, and DFT finished it. No distortion of lower symmetry was looked for, except any that an order of spins or orbitals brings, so the crystal may be unstable against one.", "The hull is built from a list of measured and predicted phases of these elements, in the same method. Most of those were relaxed by a learned potential and then loosely by DFT, which in a few left the potential's cell as it was.", "In our tests the cohesive energies of 22 transition metals missed by 0.4 eV per atom on average, and a compound carries its elements' errors in proportion.", "The formation energy is relative to hcp Sc (ferromagnetic in r²SCAN, unlike the real metal; the moments lower that metal by about 40 meV per Sc atom), O₂ molecules and orthorhombic S₈.", "The gap in r²SCAN is typically 20 to 30% too narrow, by our tests."], "values": {"formation_energy_eV_per_atom": -3.259, "energy_above_hull_meV_per_atom": 79, "cohesive_energy_eV_per_atom": 6.6, "band_gap_eV": 2.84, "gap_is_direct": true, "least_direct_gap_eV": 2.84, "density_g_per_cm3": 3.69, "volume_Å3_per_atom": 13.87, "magnetic_order": "none", "dimensions_of_bonding": 3, "is_polar": false, "nearest_neighbours_Å": {"Sc–O": 2.07, "Sc–S": 2.66}, "neighbours": {"Sc": "4 O (2 at 2.07 and 2 at 2.13 Å) and 3 S (1 at 2.66 and 2 at 2.91 Å)", "O": "4 Sc (2 at 2.07 and 2 at 2.13 Å)", "S": "6 Sc (2 at 2.66 and 4 at 2.91 Å)"}, "shortest_distances_of_other_pairs_Å": {"Sc–Sc": 3.13}, "lowest_mixture_of_other_formulas": [{"formula": "Sc2O3", "space_group": "Ia-3", "share_of_atoms": 0.667, "formation_energy_eV_per_atom": -3.857, "structure_is_from": "the Materials Project"}, {"formula": "Sc2S3", "space_group": "Fddd", "share_of_atoms": 0.333, "formation_energy_eV_per_atom": -2.197, "structure_is_from": "the Materials Project"}], "energy_above_that_mixture_meV_per_atom": 45}, "measured": ["Measured on Sc2O2S (hexagonal, P63/mmc): formation enthalpy -1828 kJ/mol (298 K).", "Measured on Sc2O2S (hexagonal, P63/mmc): formation enthalpy -1828 kJ/mol, or -3.789 eV/atom (298 K).", "Measured on Sc2SO2 (P63/mmc): volume 13.43 Å³/atom (diffraction)."], "structure": {"origin_choice": 2, "cell": {"a": 6.883, "b": 8.759, "c": 9.205}, "sites": [["Sc", "16f", 0.125, 0.4288, 0.125], ["O", "16g", 0.125, 0.125, 0.489], ["S", "8a", 0.125, 0.125, 0.125]], "relaxed_in": "r²SCAN", "before_relaxation": {"source": "a calculated one from the Alexandria database", "space_group": "Fddd", "origin_choice": 2, "cell": {"a": 6.947, "b": 8.793, "c": 9.255}, "sites": [["Sc", "16f", 0.125, 0.4282, 0.125], ["O", "16g", 0.125, 0.125, 0.4886], ["S", "8a", 0.125, 0.125, 0.125]]}}, "notes_on_the_results": {"notes": ["Through its 4 O and 3 S, Sc shares edges with 11 Sc, and corners with 5 Sc.", "The crystal lies 79 meV per atom above another structure of this formula, a measured one (COD 1537470) in space group P6_3/mmc. That structure has a formation energy of −3.338 eV per atom and 13.5 Å³ per atom, and is listed with 10 atoms in its primitive cell. On its own mesh of k-points, that structure's gap is 2.4 eV in r²SCAN.", "No moments survive from a start with parallel spins.", "The band gap is direct, at Γ."]}, "run_times": {"relaxation_and_ground_state": ["The learned potential PET-MAD, first guess at the structure, which DFT may not use (10 atoms): 7 s on 4 vCPUs (AMD EPYC).", "r²SCAN single point, 2 runs (10 atoms): 9 s (4×4×4 k-mesh, spin-polarised) and 17 s (288 k-points) on 4 vCPUs (Intel Xeon).", "r²SCAN relaxation (10 atoms, 4×4×4 k-mesh, 5 steps): 11 s on 4 vCPUs (Intel Xeon).", "r²SCAN single point with band energies, 2 runs (10 atoms, 4×4×4 k-mesh): 8 s (bands at 4 k-points) and 16 s (bands at 83 k-points) on 4 vCPUs (Intel Xeon).", "Together these used 4.5 vCPU-minutes."]}}